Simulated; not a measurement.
{"formula": "CeCuOSe", "space_group": "P4/nmm", "property": "band gap", "method": {"name": "HSE06, without phonons or spin–orbit coupling", "program": "dft", "known_error": "We have no test on such magnets, and in our tests on 44 magnetic insulators of 3d metals HSE06 missed the measured gap by 0.7 eV on average."}, "notes": ["The remaining notes are on the crystal's structure and ground state.", "r²SCAN leaves the 4f electron of trivalent Ce at the Fermi level, which can make an insulator a metal. A partly filled 4f shell has several states in r²SCAN, and a calculation can end in one that is up to 0.1 eV per atom above the lowest. r²SCAN binds monovalent Cu in oxides too weakly against divalent Cu and the metal, by about 0.1 eV for each Cu atom in our test against measurement. So it makes Cu₂O unstable against CuO and Cu, though the real one is stable.", "r²SCAN can choose the wrong magnetic order, or give one to a crystal that really has none."], "caution": "The crystal's structure or ground state is in some doubt; see the notes after the results.", "values": {"band_gap_eV": 2.54, "gap_type": "direct", "valence_top_at": "Γ", "conduction_bottom_at": "Γ", "least_direct_gap_eV": 2.54}, "structure": {"origin_choice": 2, "cell": {"a": 4.016, "c": 8.779}, "sites": [["Ce", "2c", 0.25, 0.25, 0.3608], ["Cu", "2a", 0.75, 0.25, 0], ["O", "2b", 0.75, 0.25, 0.5], ["Se", "2c", 0.25, 0.25, 0.8298]], "relaxed_in": "r²SCAN", "starting_structure": "a calculated one from the Open Quantum Materials Database"}, "ground_state": {"method": "r²SCAN", "program": "dft", "energy_above_hull_meV_per_atom": 45, "band_gap_eV": 0.29, "magnetic_order": "ferromagnetic", "kind_of_order_is_decided_in_this_method": false}, "notes_on_the_results": {"notes": ["Both edges belong to the majority spin.", "The remaining notes are on the crystal's structure and ground state.", "The magnetic order is undecided, since an order that lay near or below parallel spins in rougher runs has no final run on this structure.", "A distortion to a lower symmetry shifts atoms by up to 0.02 Å, which is averaged out in the structure that is given."]}, "run_times": {"this_property": ["HSE06 single point with band energies (8 atoms, 60 k-points, bands at 7 k-points, spin-polarised): 8.1 min on 16 vCPUs (Intel Xeon)."]}}